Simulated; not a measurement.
{"formula": "Sc3TaAl8", "space_group": "R3m", "property": "electric field gradients and quadrupole couplings", "method": {"name": "r²SCAN", "program": "dft", "known_error": "In our tests on 74 crystals, 83 quadrupole couplings of various elements lay typically 10% from the measured ones, and within 25% four times in five, though small ones can be far off."}, "notes": ["The gradients are for atoms at rest. Vzz is the tensor's principal value of largest size. A coupling is the size of eQVzz/h, for the isotope's tabulated quadrupole moment Q (Stone, IAEA, INDC(NDS)-0833, 2021). A site's number counts its element's sites in the structure's order.", "Spin–orbit coupling is left out, which can move the gradients at and beside Ta. In our tests it moved some heavy elements' by next to nothing, and Bi's in Bi₂Se₃ by over half."], "caution": "Some of these results are doubtful; see the notes after them.", "values": {"sites": {"Sc1": {"Vzz_1e21_V_per_m2": 0.75, "asymmetry": 0.0, "isotope": "45Sc", "quadrupole_coupling_size_MHz": 3.99, "highest_NQR_line_MHz": 0.855}, "Sc2": {"Vzz_1e21_V_per_m2": -0.3, "asymmetry": 0.0, "isotope": "45Sc", "quadrupole_coupling_size_MHz": 1.6, "highest_NQR_line_MHz": 0.342}, "Sc3": {"Vzz_1e21_V_per_m2": -0.97, "asymmetry": 0.0, "isotope": "45Sc", "quadrupole_coupling_size_MHz": 5.17, "highest_NQR_line_MHz": 1.11}, "Ta": {"Vzz_1e21_V_per_m2": -0.02}, "Al1": {"Vzz_1e21_V_per_m2": -0.03}, "Al2": {"Vzz_1e21_V_per_m2": 0.76, "asymmetry": 0.0, "Vzz_axis": "along c", "isotope": "27Al", "quadrupole_coupling_size_MHz": 2.71, "highest_NQR_line_MHz": 0.812}, "Al3": {"Vzz_1e21_V_per_m2": -0.37, "asymmetry": 0.86, "Vzz_axis": "at 57° to its shortest bond (to Al)", "isotope": "27Al", "quadrupole_coupling_size_MHz": 1.3, "highest_NQR_line_MHz": 0.351}, "Al4": {"Vzz_1e21_V_per_m2": 0.43, "asymmetry": 0.91, "Vzz_axis": "at 47° to its shortest bond (to Al)", "isotope": "27Al", "quadrupole_coupling_size_MHz": 1.53, "highest_NQR_line_MHz": 0.411}}}, "structure": {"cell": {"a": 5.264, "c": 25.837}, "sites": [["Sc", "3a", 0, 0, 0], ["Sc", "3a", 0, 0, 0.126], ["Sc", "3a", 0, 0, 0.5028], ["Ta", "3a", 0, 0, 0.626], ["Al", "3a", 0, 0, 0.3135], ["Al", "3a", 0, 0, 0.8136], ["Al", "9b", 0.1664, 0.8336, 0.8986], ["Al", "9b", 0.1673, 0.8327, 0.3951]], "relaxed_in": "r²SCAN", "starting_structure": "a calculated one from the Alexandria database"}, "ground_state": {"method": "r²SCAN", "program": "dft", "energy_above_hull_meV_per_atom": 31, "magnetic_order": "none"}, "notes_on_the_results": {"notes": ["By Löwdin's projections, Al2's p orbital along the axis of Vzz holds 0.69 electrons, and the two across it 0.90 each on average; Al3's p orbital along the axis of Vzz holds 0.87 electrons, and the two across it 0.77 each on average; Al4's p orbital along the axis of Vzz holds 0.70 electrons, and the two across it 0.87 each on average. These counts move charge from anions to cations, so they compare only between sites with like neighbours, and to about 0.03 electron. In our tests such counts followed large changes of a gradient, but not always those of about 10%.", "At Sc1, Sc2, Sc3 and Ta, a coarser mesh of k-points may change the gradient by up to a quarter, or by 0.04 × 10²¹ V/m² where it is small.", "At Ta the asymmetry comes out as 0.00, and 181Ta's coupling and highest NQR line as 1.18 and 0.254 MHz. Only Vzz is given as a value, and it shows only that the gradient is near zero, since in a metal so small a one may be mostly the k-mesh's noise.", "At Al1 the asymmetry comes out as 0.00, with Vzz along c, and 27Al's coupling and highest NQR line as 0.1 and 0.03 MHz. Only Vzz is given as a value, and it shows only that the gradient is near zero, since in a metal so small a one may be mostly the k-mesh's noise.", "Where the asymmetry is near 1, Vzz's sign and axis say little."]}, "run_times": {"this_property": ["r²SCAN single point with electric field gradients (12 atoms, 864 k-points): 9 s on 16 vCPUs (AMD EPYC).", "r²SCAN single point with electric field gradients (12 atoms, 500 k-points): 20 s on 4 vCPUs (AMD EPYC).", "r²SCAN single point (12 atoms, 500 k-points): 28 s on 4 vCPUs (AMD EPYC).", "Together these used 5.6 vCPU-minutes."]}}